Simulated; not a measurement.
{"formula": "CrNiPd14", "space_group": "Amm2", "property": "magnetocrystalline anisotropy and orbital moments", "method": {"name": "r²SCAN with spin–orbit coupling, in the projected form, by second variation, summed by tetrahedra", "program": "dft", "known_error": "On 20 ferromagnetic metals in our tests, given their measured structures and orders, it had the measured easy direction for 16 and the anisotropy constant within a factor of two for 10, but another order can reverse its sign. r²SCAN has no unique form for spins that can tilt. On 60 random magnets with small cells, in the DFT code but with smearing, older PAW data and coarser k-meshes, the spin–orbit part in its multicollinear form, which we trust less, differed from the projected form's by a median of 21%, and had the other sign for 6. In the projected form, second variation came within 10% of self-consistent runs for 56 of the 58 of those that had both."}, "notes": ["The anisotropy is for 0 K, and includes the dipolar energy. We haven't tested the orbital moments against measurements.", "An element's sites are numbered as they come in the structure.", "The remaining notes are on the crystal's structure and ground state.", "r²SCAN puts the magnetic metals Cr, Fe and Co too low in energy beside many of their compounds, so one that has been made can seem unstable, most of all where that element is among its competing phases.", "r²SCAN can give a metal moments that are too large, or that the real one lacks, and can choose the wrong order."], "caution": "Some of these results are doubtful; see the notes after them.", "values": {"anisotropy_constant_MJ_per_m3": 0.04, "anisotropy_energy_meV_per_magnetic_atom": 0.029, "easy_axis": "c", "hard_axis": "a", "direction_is_clear_of_the_k_point_error": false, "spin_magnetisation_T": 0.06, "orbital_moments_μB": {"spins along c": {"Cr": 0.037, "Ni": 0.075, "Pd1": 0.04, "Pd2": 0.047, "Pd3": 0.032, "Pd4": 0.041, "Pd5": 0.033, "Pd6": 0.048, "Pd7": 0.038}, "spins along b": {"Cr": 0.047, "Ni": 0.079, "Pd1": 0.042, "Pd2": 0.046, "Pd3": 0.033, "Pd4": 0.045, "Pd5": 0.032, "Pd6": 0.048, "Pd7": 0.038}}}, "structure": {"cell": {"a": 8.988, "b": 5.546, "c": 9.453}, "sites": [["Cr", "2a", 0, 0, 0], ["Ni", "2a", 0, 0, 0.5052], ["Pd", "2b", 0.5, 0, 0.1522], ["Pd", "2b", 0.5, 0, 0.6519], ["Pd", "4c", 0.248, 0, 0.3236], ["Pd", "4c", 0.2493, 0, 0.8236], ["Pd", "4d", 0, 0.2496, 0.2524], ["Pd", "4e", 0.5, 0.2495, 0.4029], ["Pd", "8f", 0.2392, 0.2511, 0.0707]], "relaxed_in": "r²SCAN", "starting_structure": "a calculated one from the Alexandria database"}, "ground_state": {"method": "r²SCAN", "program": "dft", "energy_above_hull_meV_per_atom": 32, "magnetic_order": "ferrimagnetic"}, "notes_on_the_results": {"notes": ["In the calculated order, spins are opposed in all of the Cr–Ni pairs at 2.77 Å. The real crystal's pattern can be another.", "Spin–orbit coupling is added to the collinear state by second variation. In r²SCAN the spin moments within atomic spheres are Cr −3.26, Ni 1.21, Pd1 0.30, Pd2 0.37, Pd3 0.23, Pd4 0.26, Pd5 0.19, Pd6 0.35, Pd7 0.24 μB. The magnetic atoms are taken to be those of Cr and Ni.", "The easiest direction comes out as c. Spins along b cost 0.029 meV per magnetic atom more, and along a, the hardest, 0.491. The barrier between the first two is K = 0.040 MJ/m³, to within about 0.071 from the k-points and how they are summed. K is too near its error, so which direction is easier isn't settled.", "In meV per magnetic atom, the energy along b less that along c is made of +0.039 from spin–orbit coupling in second variation with smearing, −0.032 from removing the smearing and +0.023 from the dipolar fields between the atoms (without a sample's shape). Half the change in each element's spin–orbit energy is Cr +0.030, Ni +0.055, Pd −0.090. That splits what two elements cause together equally between them, and would add up to the first part if second order were exact. Here the shares add up to −0.006, which is far from it, so they are at best a rough guide to which element causes the anisotropy.", "Orbital moments are means over a site's atoms, projected on orthogonalised (Löwdin) atomic orbitals, in second variation, and positive where parallel to the atom's spin.", "The anisotropy field 2|K|/M would be 1.80 T and the hardness 4.01, but no field, magnetic hardness or energy product is given as a value, since K's sign isn't settled.", "The elements' parts nearly cancel, so second variation may be far off a self-consistent result.", "The dipolar part is summed over the spin density of the run without spin–orbit coupling. It leaves out each atom's field on itself, taking an atom to be all the points that lie nearest to it.", "In its projected form, r²SCAN sees the spin density only along the direction that is being tested, so a tilt of the spins away from that direction has no exchange field.", "The finest k-mesh has 4,860 points. The directions' energies are summed on it by tetrahedra, which have no smearing but converge more slowly with the k-mesh. The density, the spin and orbital moments and the elements' shares have a Gaussian smearing of 0.1 eV. The PAW data and the cutoff, of 528 eV, are the defaults of the DFT code."]}, "run_times": {"this_property": ["r²SCAN single point (16 atoms, 180 k-points, spin-polarised): 71 s on 8 vCPUs (Intel Xeon).", "NumPy and SciPy, dipolar sum over the spin density: 7 s on 8 vCPUs (Intel Xeon).", "r²SCAN single point with force-theorem magnetic anisotropy, continued from the converged state, 2 runs (16 atoms, 180 k-points, spin-polarised): 9.4 min (1,440-point k-mesh for the non-self-consistent bands) and 36 min (4,860-point k-mesh for the non-self-consistent bands) on 8 vCPUs (Intel Xeon).", "Together these used 6.3 vCPU-hours."]}}